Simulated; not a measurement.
{"step": "CHCH(O)CHC* → CCHCH(C)O* + H*", "face": "Ru(0001)", "about": "Part of a network of reactions for the thermal atomic layer deposition of Ru on itself. The slab was cut from the crystal at rev-vdW-DF2's lattice (a = 2.711, c = 4.276 Å), and is 6.4 Å thick, with its lowest 50% of atoms held. In rev-vdW-DF2's tests of this slab with Cl, CO and an adatom, a finer k-mesh than the energies' moved an energy of adsorption by up to 0.01 eV (0.5%), a wider cell (where the site was the same) by 0.01 eV (0.6%), and more held layers by 0.07 eV (3.3%), where the percentages are of those energies' mean size.", "method": "Plane-wave PAW DFT in our DFT code. rev-vdW-DF2 made the structures and vibrations, from starts that learned potentials proposed, and r²SCAN+rVV10, optB88-vdW and RPBE are single points on those structures. optB88-vdW is close kin to rev-vdW-DF2, so their agreement shows little, and RPBE has no dispersion, so it binds large fragments too weakly. A star marks what is adsorbed. Each fragment is alone in its cell on a clean face, where a film that grows is crowded and rough. Energies are electronic, with no zero-point energy unless they say so. The slab is Ru64, with its lowest 32 atoms held, in a cell of 1.02 nm² by 22.5 Å, with a dipole correction. Its k-mesh is 2×2 shifted for structures and 3×3 shifted for energies, which are extrapolated from a Gaussian smearing of 0.2 eV. Each energy had a search for lower electronic states. rev-vdW-DF2's also tested for a magnet, and the other methods have spin only where it found one. Wavenumbers are with the slab held still, so by the reduced mass the stretch of a bond to one of its atoms is too low, by up to about half where that atom is much the lighter. Reactants and products are each at their lowest found, and apart, from runs that aren't among those timed here. Atoms count as bonded within 1.22 times the sum of their covalent radii plus 0.1 Å, and hollows of different stacking aren't told apart.", "search": "The learned potential PET-MAD began 18 scans and 40 guesses with the bonds half made, and refined the lowest, which it also tried at 24 other places. Another learned potential climbed from 32 copies of the lowest tops. DFT tried 3 of the lowest paths, and a lower one may exist. Moves between sites and conformers are taken to be faster than the step. One calculator jumped between all these structures, which is the likely cause of any warning on its trajectory's energy.", "known_errors": ["Against 15 barriers of small molecules on Ru, Rh, Ir and NiAl, derived from measurements (three are those of functionals that match molecular beams, one of them RPBE), the mean absolute error was 0.41 eV (46% of the mean size) in rev-vdW-DF2, 0.50 (55%) in r²SCAN+rVV10, 0.35 (39%) in optB88-vdW and 0.16 (18%) in RPBE. On average rev-vdW-DF2 put the 7 from the gas 0.56 eV (77%) too low, the 5 splittings on the surface 0.29 eV (31%) too low and the 3 recombinations 0.28 eV (22%) too high. In rev-vdW-DF2, 29 differences between them of over 0.2 eV (0.87 on average) were 58% off, and 86% had the right sign. So rev-vdW-DF2 missed our pass mark (0.2 eV and 25%, with differences under 50% off and 85% right in sign). RPBE met it. Trends between faces are barely tested. No measured case had a halogen, a precursor or a large ligand, or was on Mo or a silicide.", "A random 162 steps were searched again on PET-MAD alone, about three times as hard and from another seed. In rev-vdW-DF2 its top was over 0.1 eV lower (about 14% of a typical barrier) in 24, and that much higher in 11. Only 10 of the lower ones were converged saddles that lead to the products, and those were at most 0.5 eV lower.", "As a test of the program alone, VASP made r²SCAN+rVV10 single points on the same structures for 1099 steps of smaller fragments without spin. Its barriers differed from our DFT code's by a mean 0.004 eV (0.6% of their mean size), and by at most 0.03."], "outcome": "The top is a saddle that was converged on DFT's forces, with a negative curvature along its mode. DFT relaxations from its two sides gave the structures before and after it. Those could stop at 0.05 eV/Å, so either may be a shelf and no true minimum.", "top_above_the_reactants_eV": {"rev-vdW-DF2": 0.37, "r²SCAN+rVV10": 0.38, "optB88-vdW": 0.41, "RPBE": 0.34, "range": "0.07 eV, 19% of their mean size (0.04 eV without RPBE)"}, "reaction_energy_eV": {"rev-vdW-DF2": -0.27, "r²SCAN+rVV10": -0.36, "optB88-vdW": -0.22, "RPBE": -0.21, "range": "0.15 eV, 57% of their mean size (0.14 eV without RPBE)", "signs": "agree"}, "rates": {"about": "By transition-state theory, at kT/h over the highest in free energy of the top and the two sides, with no tunnelling, diffusion or count of equivalent paths. Where two fragments meet, a constant is per site, and is to be multiplied by both coverages. The adsorbate's atoms vibrate harmonically on a rigid slab, with imaginary modes and those under 50 cm⁻¹ raised to that, which understates the entropy of what is loosely bound.", "°C": [200, 300, 400], "forward": {"rev-vdW-DF2_zero_point_change_to_the_top_eV": -0.13, "rev-vdW-DF2_prefactor_over_the_top_at_300_°C_per_s": "1.4e+13", "log10_rate_constant_per_s": {"rev-vdW-DF2": [10.5, 11.0, 11.4], "r²SCAN+rVV10": [10.4, 10.9, 11.3], "optB88-vdW": [10.0, 10.6, 11.0], "RPBE": [10.7, 11.2, 11.6], "range": [0.7, 0.6, 0.6], "range_without_RPBE": [0.5, 0.4, 0.4]}}, "backward": {"rev-vdW-DF2_zero_point_change_to_the_top_eV": -0.04, "rev-vdW-DF2_prefactor_over_the_top_at_300_°C_per_s": "1.8e+13", "log10_rate_constant_per_s": {"rev-vdW-DF2": [6.7, 7.9, 8.8], "r²SCAN+rVV10": [5.7, 7.1, 8.1], "optB88-vdW": [6.9, 8.0, 8.9], "RPBE": [7.7, 8.7, 9.5], "range": [2.0, 1.6, 1.4], "range_without_RPBE": [1.2, 0.9, 0.8]}}}, "in_rev-vdW-DF2": {"apart": {"CHCH(O)CHC*": "C to 3 Ru (×2); C to 1 Ru; O to 2 Ru", "CCHCH(C)O*": "C to 3 Ru (×2); C to 1 Ru; O to 2 Ru", "H*": "H to 3 Ru"}, "along_the_path": {"before": {"eV_against_the_top_on_the_structures_mesh": -0.37, "parting_C6–H7_Å": 1.13, "bonded": "C to 3 Ru (×2); C to 1 Ru; O to 2 Ru"}, "top": {"eV_against_the_top_on_the_structures_mesh": 0.0, "parting_C6–H7_Å": 1.61, "bonded": "C to 3 Ru (×2); C to 1 Ru; H to 1 Ru; O to 1 Ru"}, "after": {"eV_against_the_top_on_the_structures_mesh": -0.55, "parting_C6–H7_Å": 2.88, "bonded": "C to 3 Ru (×2); C to 1 Ru; H to 3 Ru; O to 1 Ru"}}, "at_the_top": {"bonds_to_the_slab_Å": {"C1–Ru(s)": [2.01, 2.02, 2.1], "C2–Ru(s)": [2.33], "C6–Ru(s)": [1.97, 2.05, 2.09], "H7–Ru(s)": [1.68], "O8–Ru(s)": [2.04]}, "own_bonds_Å": {"C1–C2": 1.4, "C2–H3": 1.09, "C2–C4": 1.54, "C4–H5": 1.11, "C4–C6": 1.54, "C4–O8": 1.43}, "bader_charge_e": -1.35, "bader_charges_e": {"C1": -0.47, "C2": -0.09, "H3": 0.07, "C4": 0.51, "H5": 0.04, "C6": -0.44, "H7": -0.05, "O8": -0.91}, "work_function_eV": {"clean": 5.3, "with_it": 5.01}, "d_band_centre_of_the_bonded_atoms_when_clean_eV": -1.46, "largest_move_of_a_slab_atom_Å": 0.14, "wavenumbers_cm-1": "800i 158 215 286 350 392 412 453 481 494 574 611 692 791 878 884 999 1130 1165 1204 1331 1802 2884 3050", "structure_Å": "C1 0.00 0.00 1.33; C2 -0.60 -0.91 2.22; H3 -1.33 -0.63 2.98; C4 0.14 -2.25 2.39; H5 0.49 -2.40 3.43; C6 1.22 -2.27 1.29; H7 2.41 -3.24 1.78; O8 -0.70 -3.35 1.99; Ru(s) 1.37 -0.75 0.05; Ru(s) -0.05 1.59 0.11; Ru(s) -1.45 -0.82 0.05; Ru(s) 2.65 -3.16 0.12; Ru(s) -0.15 -3.24 0.04"}}, "run_times": ["a search for a fragment's poses with the learned potential PET-MAD (72 atoms): 387 s on 16 vCPUs (AMD EPYC).", "a search for a step's saddles with the learned potential PET-MAD (72 atoms): 582 s on 16 vCPUs (AMD EPYC).", "rev-vdW-DF2 search for a saddle and its ends in our DFT code, with the learned potential PET-MAD choosing the steps, 2 runs (72 atoms): 308 to 752 s each on 16 vCPUs (AMD EPYC).", "rev-vdW-DF2 relaxation of a slab in our DFT code (64 atoms): 29 s on 16 vCPUs (AMD EPYC).", "rev-vdW-DF2 single point on a slab in our DFT code, with a search for lower electronic states, 3 runs (64 to 72 atoms): 16 to 332 s each on 16 vCPUs (AMD EPYC).", "r²SCAN+rVV10 single point on a slab in our DFT code, with a search for lower electronic states, 2 runs (64 to 72 atoms): 130 to 177 s each on 16 vCPUs (AMD EPYC).", "optB88-vdW single point on a slab in our DFT code, with a search for lower electronic states, 2 runs (64 to 72 atoms): 32 to 55 s each on 16 vCPUs (AMD EPYC).", "RPBE single point on a slab in our DFT code, with a search for lower electronic states, 2 runs (64 to 72 atoms): 24 to 52 s each on 16 vCPUs (AMD EPYC).", "searches for saddles and their ends with a learned potential, and not DFT (72 atoms): 5 s on one shared H100.", "rev-vdW-DF2 force constants of an adsorbate by finite differences in our DFT code, 2 runs (72 atoms): 330 to 331 s each on 16 vCPUs (AMD EPYC)."]}